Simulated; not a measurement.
{"formula": "TiNbPdAl", "space_group": "P4mm", "property": "plasma frequency and Fermi velocity", "method": {"name": "r²SCAN", "program": "The DFT code and BoltzTraP2 26.3.1", "known_error": "In our tests on 28 metals, its plasma frequencies missed the measured ones by 13% in the median and were mostly too high, most of all in the magnets Fe and FeSn, at 1.7 and 2.6 times the measured."}, "notes": ["BoltzTraP2 interpolated the bands from 1839 irreducible k-points. The sums over the Fermi surface are at 300 K, without spin–orbit coupling, averaged over magnetic domains. The plasma frequency is Drude's, unscreened. All electrons are taken to have one mean free path λ, which isn't calculated. Correlations that make electrons heavier are left out.", "These are the figures of the magnetic order that is given, and can change much with that order."], "caution": "The crystal's structure or ground state is in some doubt; see the notes after the results.", "structure": {"cell": {"a": 2.865, "c": 7.817}, "sites": [["Ti", "1a", 0, 0, 0], ["Nb", "1b", 0.5, 0.5, 0.2849], ["Pd", "1b", 0.5, 0.5, 0.7503], ["Al", "1a", 0, 0, 0.5417]], "relaxed_in": "r²SCAN", "starting_structure": "a calculated one from the Alexandria database"}, "values": {"plasma_frequency_eV": 3.26, "rms_fermi_velocity_1e5_m_per_s": 4.15, "resistivity_times_mean_free_path_1e-16_ohm_m2": 21.2, "lowest_plasma_frequency_eV": 3.01, "highest_plasma_frequency_eV": 3.71, "resistivity_times_mean_free_path_along_best_axis_1e-16_ohm_m2": 19.1, "resistivity_times_mean_free_path_along_worst_axis_1e-16_ohm_m2": 22.4}, "ground_state": {"method": "r²SCAN", "program": "dft", "energy_above_hull_meV_per_atom": 60, "magnetic_order": "antiferromagnetic", "kind_of_order_is_decided_in_this_method": false}, "notes_on_the_results": {"notes": ["The plasma frequency is 3.01 eV in the ab plane and 3.71 along c, with a root mean square of 3.26. On their own k-mesh, these sums have 0.38 states per eV and atom at the Fermi level.", "The resistivity times λ is 22.4 × 10⁻¹⁶ Ω m² in the ab plane and 19.1 along c, with a harmonic mean of 21.2.", "The remaining notes are on the crystal's structure and ground state.", "The magnetic order is undecided, since the lowest states are too close to rank with confidence. DFT often gives a metal weak moments that the real one lacks, so this one's may not be real.", "In its magnetic order, a distortion strains the crystal by up to 0.6%, which is averaged out in the structure that is given."]}, "run_times": {"this_property": ["r²SCAN single point with band energies, 9 runs (8 atoms, 700 k-points, spin-polarised): from 27 s (bands at 613 k-points) to 52 s (bands at 108 k-points) on 16 vCPUs, summing to 5.6 min.", "BoltzTraP2, band interpolation and Boltzmann transport, 4 runs (8 atoms, 12 bands): from 5 s (108 irreducible k-points) to 21 s (1,839 irreducible k-points) on 4 vCPUs (AMD EPYC), summing to 39 s.", "Together these used 92 vCPU-minutes."]}}